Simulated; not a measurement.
{"formula": "YCuSnS3", "space_group": "Ama2", "property": "dielectric response", "method": {"name": "r²SCAN perturbation theory, at 0 K", "program": "our DFT code", "known_error": "In our tests against measurements, in r²SCAN, electronic permittivities over 5, in transition metals' compounds, were typically 16% too high (12 crystals), and static ones under 20 in those compounds were 13% off (10, mostly measured at room temperature)."}, "notes": ["Our six compounds of Cu had electronic permittivities 15 to 38% too high.", "The indices and the reflectance, at normal incidence, hold well below the gap and above the vibrations, and the polarisability is by Clausius and Mossotti's relation. A single permittivity is a mean over directions, and the single index and the reflectance follow from the mean electronic permittivity. The principal indices are listed lowest first, and the birefringence is their spread.", "Tensors have x along a and y in the plane of a and b, and a Born tensor is that of the atom at its site's listed position, with a row for each direction of the field. An element's sites are numbered in the structure's order.", "The listed frequencies are harmonic, at Γ and transverse, with each degenerate set given once. Stability away from Γ wasn't calculated.", "The static permittivity is for a cell that keeps its shape, so it leaves out any part from a piezoelectric strain.", "The values leave out spin–orbit coupling.", "The remaining notes are on the crystal's structure and ground state.", "r²SCAN puts Cu's and Ag's filled d levels too high, so such a compound's gap is typically 0.6 to 1.1 eV too narrow, and can close."], "caution": "Some of these results are doubtful; see the notes after them.", "values": {"static_permittivity": 19.9, "electronic_permittivity": 8.07, "ionic_permittivity": 11.8, "refractive_index": 2.84, "principal_refractive_indices": [2.801, 2.82, 2.901], "birefringence": 0.099, "reflectance_below_the_gap": 0.23, "electronic_polarisability_Å3_per_formula_unit": 22.2, "static_permittivity_tensor": [[21.6, 0, 0], [0, 21.8, 0], [0, 0, 16.2]], "electronic_permittivity_tensor": [[7.85, 0, 0], [0, 8.41, 0], [0, 0, 7.95]], "born_charges_e": [{"site": "Y", "mean": 3.99, "tensor": [[4.72, 1.01, 0], [-0.56, 2.98, 0], [0, 0, 4.27]]}, {"site": "Cu", "mean": 0.36, "tensor": [[0.09, 0, 0], [0, 0.59, -0.23], [0, -0.08, 0.39]]}, {"site": "Sn", "mean": 3.45, "tensor": [[3.08, 0, 0], [0, 4.46, 0.37], [0, 0.26, 2.83]]}, {"site": "S1", "mean": -2.47, "tensor": [[-2.78, 0, 0], [0, -2.76, 0.69], [0, 0.51, -1.88]]}, {"site": "S2", "mean": -2.66, "tensor": [[-2.56, -1.2, -0.48], [-0.56, -2.63, -0.37], [-0.31, -0.16, -2.8]]}], "infrared_active_frequencies_cm-1": [60, 62, 63, 73, 78, 91, 97, 98, 111, 125, 129, 167, 198, 208, 214, 218, 219, 222, 235, 238, 240, 264, 269, 271, 286, 292], "permittivity_that_each_adds": [0.01, 0.64, 0.01, 0.05, 0.28, 1.57, 0.05, 0.01, 1.18, 0.04, 1.02, 0.13, 2.16, 2.24, 0.15, 0.95, 0.02, 0.24, 0.0, 0.1, 0.43, 0.22, 0.0, 0.05, 0.14, 0.08], "other_optical_frequencies_cm-1": [59, 89, 109, 209, 242, 252, 300], "highest_polar_longitudinal_frequency_cm-1": 313}, "structure": {"cell": {"a": 10.291, "b": 12.866, "c": 4.001}, "sites": [["Y", "4a", 0, 0, 0], ["Cu", "4b", 0.25, 0.0261, 0.4711], ["Sn", "4b", 0.25, 0.2435, 0.8345], ["S", "4b", 0.25, 0.4235, 0.4895], ["S", "8c", 0.0695, 0.1345, 0.5022]], "relaxed_in": "r²SCAN", "starting_structure": "a calculated one from the Alexandria database"}, "ground_state": {"method": "r²SCAN", "program": "our DFT code", "energy_above_hull_meV_per_atom": 28, "magnetic_order": "none"}, "repeats": [{"of": "the dielectric response", "report": ["VASP calculated the response to a field from finite fields, and the vibrations at Γ from displacements in r²SCAN, for the crystal as our DFT code relaxed it.", "Electronic permittivity ε∞, with the ions held: 7.78 along a, 8.36 along b and 7.86 along c, with a mean of 8.00. Well below the gap and above the vibrations, the mean gives a refractive index of 2.828, and the birefringence is 0.103.", "Born charges in e, as means over directions: Y +3.97 (principal values +2.95, +4.25 and +4.72), Cu +0.36 (principal values +0.10, +0.31 and +0.68), Sn +3.45 (principal values +2.78, +3.08 and +4.50), S1 −2.47 (principal values −3.06, −2.76 and −1.59), S2 −2.66 (principal values −3.70, −2.56 and −1.71). For a shift and a field along c they are +4.25, +0.40, +2.84, −1.90 and −2.79.", "Static permittivity, with the ions free and the cell held: 21.3 along a, 21.6 along b and 16.1 along c, with a mean of 19.7. Of the 11.7 that the ions add to the mean, 2.22 comes from the vibration at 207 cm⁻¹ (kinetic energy 68% S and 28% Y), 2.12 from that at 198 cm⁻¹ (62% S, 24% Y and 13% Cu) and 1.55 from that at 92 cm⁻¹ (50% Cu, 27% Sn and 19% S). The lowest vibration that adds 0.1 or more is at 62 cm⁻¹ (42% Sn, 33% Y and 16% S), and adds 0.64. The polar vibrations' mean frequency, weighted by what each adds and taken over inverse squares, is 126 cm⁻¹.", "Optical vibrations at Γ, without the longitudinal shift, run from 59 to 301 cm⁻¹, and number 33. The lowest one's kinetic energy is 62% Sn, 18% Y and 17% S, and the highest one's 98% S. With the field that a long polar wave brings, the highest frequency in any direction is 313 cm⁻¹, and that vibration's kinetic energy is 75% S and 19% Y.", "VASP's response to a field is on a fixed k-mesh, and unlike our DFT code's has no test of its own error. We set its finite fields up to 2.5 times as strong as those from which VASP warns of tunnelling."]}], "notes_on_the_results": {"notes": ["The k-mesh may be coarse for the vibrations. It wasn't refined further, since a small error in their forces would change the static permittivity by under 4%.", "Of the 11.8 that the ions add to the mean permittivity, 2.24 comes from the vibration at 208 cm⁻¹ (kinetic energy 68% S and 28% Y), 2.16 from that at 198 cm⁻¹ (62% S, 25% Y and 13% Cu) and 1.57 from that at 91 cm⁻¹ (50% Cu, 27% Sn and 19% S). The lowest vibration that adds 0.1 or more is at 62 cm⁻¹ (42% Sn, 33% Y and 16% S), and adds 0.64. The polar vibrations' mean frequency, weighted by what each adds and taken over inverse squares, is 126 cm⁻¹.", "The lowest optical vibration's kinetic energy is 63% Sn, 18% Y and 17% S, and the highest one's 98% S."]}, "run_times": {"this_property": ["Our DFT code, r²SCAN DFPT Γ-point phonons, permittivity and Born charges with their ground state (12 atoms, 81 k-points, further k-points of its own for the field's response): 1.9 min on 16 vCPUs (Intel Xeon)."]}}